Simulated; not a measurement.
{"formula": "KCuAlF6", "space_group": "Pnma", "property": "a calculation that gave no result", "of": {"calculation": "magnetocrystalline anisotropy", "settings": {"functional": "r2SCAN", "self-consistent": false}}, "method": {"name": "magnetocrystalline anisotropy, for the crystal as relaxed in r²SCAN+U (U = 3 eV on Cu)", "program": "dft"}, "notes": ["The remaining notes are on the crystal's structure and ground state.", "In our tests on five chlorides and bromides, the gap in r²SCAN with a U was up to 1.5 eV too narrow. We have tested no fluoride, whose gap may be several eV too narrow.", "r²SCAN+U can choose the wrong magnetic order, or give one to a crystal that really has none."], "structure": {"cell": {"a": 6.657, "b": 7.033, "c": 9.728}, "sites": [["K", "4c", 0.0141, 0.25, 0.3812], ["Cu", "4c", 0.1849, 0.25, 0.7378], ["Al", "4a", 0, 0, 0], ["F", "4c", 0.068, 0.25, 0.0135], ["F", "4c", 0.4258, 0.25, 0.8381], ["F", "8d", 0.1139, 0.5091, 0.8323], ["F", "8d", 0.2377, 0.5577, 0.0756]], "relaxed_in": "r²SCAN+U (U = 3 eV on Cu)", "starting_structure": "a calculated one from the Materials Project"}, "ground_state": {"method": "r²SCAN+U", "program": "dft", "energy_above_hull_meV_per_atom": 0, "magnetic_order": "antiferromagnetic"}, "notes_on_the_results": {"notes": ["The anisotropy is not settled, since the spins' response to spin–orbit coupling could not be solved in second variation. Self-consistent runs, which don't need that response, weren't made."]}, "run_times": {"this_calculation": ["r²SCAN single point with force-theorem magnetic anisotropy, stopped by an error (36 atoms, 24 k-points, spin-polarised): 86 s on 16 vCPUs (AMD EPYC).", "r²SCAN single point (36 atoms, 24 k-points, spin-polarised): 40 s on 16 vCPUs (AMD EPYC).", "pymatgen, Ewald sums of magnetic dipoles: 2 s on 4 vCPUs (AMD EPYC).", "Together these used 34 vCPU-minutes."]}}